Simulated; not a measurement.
{"formula": "Ti4TaIr", "space_group": "C2/m", "property": "magnetic moments under pressure", "method": {"name": "r²SCAN, from cells of slightly less and more volume with the shape and atoms relaxed, at 0 K", "program": "dft", "known_error": "In our tests of r²SCAN on three strongly magnetic metals, the net moment's fall with pressure was within 12% of the measured one in two of them, but three times too small in YFe₂, and in 29 crystals whose d ln m/d ln V was 1 or more, another meta-GGA found no magnetic order in half, and typically differed by a factor of two in the rest."}, "notes": ["The values leave out spin–orbit coupling."], "caution": "The crystal's structure or ground state is in some doubt; see the notes after the results.", "values": {"log_moment_slope_with_log_volume": 3.9, "hydrostatic_bulk_modulus_GPa": 162}, "structure": {"cell": {"a": 9.606, "b": 4.455, "c": 5.565, "beta": 124.82}, "sites": [["Ti", "4i", 0.3185, 0, 0.6685], ["Ti", "4i", 0.3415, 0, 0.1831], ["Ta", "2a", 0, 0, 0], ["Ir", "2c", 0, 0, 0.5]], "relaxed_in": "r²SCAN", "starting_structure": "a calculated one from the Alexandria database"}, "ground_state": {"method": "r²SCAN", "program": "dft", "energy_above_hull_meV_per_atom": 20, "magnetic_order": "antiferromagnetic"}, "notes_on_the_results": {"notes": ["With 2% less and more volume (steps of 0.02 in ln V), and the shape and atoms relaxed, in the same magnetic order, the pressure changes by +3.37 and −3.12 GPa, which is a bulk modulus of 162 GPa. Each 1% of volume changes a by 0.31%, b by 0.32% and c by 0.35%, and the angles too.", "The integral of the spin density's size, which is 0.28 μB per atom, changes by −7.44% when squeezed and by +8.16% when stretched, so d ln m/d ln V is 3.90.", "The remaining notes are on the crystal's structure and ground state.", "DFT often gives a metal weak moments that the real one lacks, so this one's may not be real."]}, "run_times": {"this_property": ["r²SCAN relaxation in a fixed cell, 7 runs (12 atoms, 450 k-points, spin-polarised): from 82 s (2 steps) to 3.1 min (4 steps) on 16 vCPUs (Intel Xeon), summing to 15 min."]}}